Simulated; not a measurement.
{"formula": "TlAmS2", "space_group": "R-3m", "property": "magnetic ground state among collinear orders", "method": {"name": "r²SCAN+rVV10", "program": "dft", "known_error": "On compounds of Ce, Yb and the actinides in our tests, it told rightly whether a magnet has a net moment or is an antiferromagnet in 29 of 41, and gave moments to 30 of 43 that have no magnetic order."}, "notes": ["The moments are spins alone, and a site's is that within a sphere whose radius is about 0.4 of its atom's shortest bond.", "The values with spin–orbit coupling rest on a further run, with no atom moved and the spins started along c. All the others leave it out.", "Nearly all the compounds of Am from which the hull is built are copies of like elements' compounds, so a missing competing phase is likelier than usual.", "A partly filled 5f shell has several states in r²SCAN, and a calculation can end in one that is up to 0.1 eV per atom above the lowest, with another gap and another ranking of the magnetic orders. In our tests against measurement, r²SCAN bound trivalent americium too weakly, by about 0.8 eV for each Am atom, and tetravalent by 0.4. So it can make americium divalent where it really isn't.", "The moments on americium are the spins alone, without the orbital moment. In trivalent americium, the usual kind, the orbital moment cancels the spin, so americium may really have no moment.", "r²SCAN puts the filled 5f levels of americium too high and the empty ones too low, which can close a gap.", "r²SCAN+rVV10 can give a metal moments that are too large, or that the real one lacks, and can choose the wrong order."], "caution": "Some of these results are doubtful; see the notes after them.", "structure": {"cell": {"a": 4.113, "c": 21.836}, "sites": [["Tl", "3a", 0, 0, 0], ["Am", "3b", 0, 0, 0.5], ["S", "6c", 0, 0, 0.2336]], "relaxed_in": "r²SCAN+rVV10", "starting_structure": "a guess, made by putting other elements into another crystal's structure, with its cell estimated from like compounds, by learned potentials and a fit to DFT's volumes"}, "values": {"magnetic_order": "antiferromagnetic", "kind_of_order_is_decided_in_this_method": false, "net_moment_μB_per_formula_unit": 0.0, "site_moments_μB": {"Am": [5.89, -5.89], "S": [0.12, -0.12]}, "with_spin_orbit": {"sizes_of_spin_moments_μB": {"Am": 5.66}}, "without_it_on_the_same_k_points": {"sizes_of_spin_moments_μB": {"Am": 5.88}}, "list_of_orders": [{"order": "the ground state's order (spins opposed in none of the Am–Am pairs at 4.12 Å, none at 7.13 Å and all at 7.65 Å)", "energy_meV_per_magnetic_atom": -2.3}, {"order": "spins opposed in none of the Am–Am pairs at 4.12 Å, none at 7.13 Å and half at 7.65 Å", "energy_meV_per_magnetic_atom": -0.9}, {"order": "parallel spins", "energy_meV_per_magnetic_atom": 0}, {"order": "spins opposed in 1/3 of the Am–Am pairs at 4.12 Å, 2/3 at 7.13 Å and 5/6 at 7.65 Å", "energy_meV_per_magnetic_atom": 45}]}, "ground_state": {"method": "r²SCAN+rVV10", "program": "dft", "energy_above_hull_meV_per_atom": 0}, "notes_on_the_results": {"notes": ["By their coarse meshes of k-points, the list's energies can be several meV off.", "The magnetic order is undecided, since the lowest states are too close to rank with confidence. One of them has a net moment of 6.0 μB per formula unit, and the values are for another. Spins are parallel out to 7.12 Å, and opposed in all of the Am–Am pairs at 7.66 Å and in none at 8.23 Å. The spins form alternating (001) layers, 7.3 Å apart.", "This is the lowest state found from seven collinear starts. The list's distances and energies, per Am, are from rougher runs with fewer k-points, on the structure relaxed from parallel spins. With the two compared states relaxed and with the full k-points, this state lies 2.2 meV per Am below parallel spins. The list leaves out further states, from +63 up."]}}